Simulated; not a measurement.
{"formula": "EuIrSn2", "space_group": "Cmcm", "property": "Mössbauer parameters", "of": {"nucleus": "119Sn"}, "method": {"name": "r²SCAN", "program": "dft", "known_error": "In our tests its isomer shifts missed 27 measured ones by 0.12 mm/s on average, and its splittings were typically a quarter off, and too large for tin(II)."}, "notes": ["The parameters are for atoms at rest. Velocities are for the γ ray of 23.87 keV. The splitting has the sign of eQVzz, for the excited level's tabulated quadrupole moment Q of −132 mb (Stone, IAEA, INDC(NDS)-0833, 2021).", "The hyperfine field rests on the calculated magnetic order, leaves out its orbital and dipolar parts, and isn't given as a value. At Sb in Pd₂MnSb it was 15% too large (Phys. Rev. C 13, OSTI 7362589).", "The isomer shift is against CaSnO₃ or SnO₂, from the density at the nucleus by a straight line that is fitted to the measured shifts of 27 sites. How well it ranks similar crystals hasn't been tested.", "Spin–orbit coupling is left out, which can move the gradients at and beside Eu, Ir and Sn. In our tests it moved some heavy elements' by next to nothing, and Bi's in Bi₂Se₃ by over half.", "The gradients are those of the magnetic state, whose order, uneven filling of the orbitals or slight distortion can give a site a gradient or an asymmetry that the structure's symmetry forbids.", "The remaining notes are on the crystal's structure and ground state.", "r²SCAN puts Eu's filled 4f levels too high, which narrows the gap of a compound of divalent Eu or closes it, and its volume can be 5% too small.", "r²SCAN can choose the wrong magnetic order in a metal."], "caution": "The crystal's structure or ground state is in some doubt; see the notes after the results.", "values": {"sites": {"Sn": {"isomer_shift_mm_per_s": 1.78, "quadrupole_splitting_mm_per_s": -1.19, "Vzz_1e21_V_per_m2": 14.2, "asymmetry": 0.31, "Vzz_axis": "along b", "contact_hyperfine_field_T": null}}}, "structure": {"cell": {"a": 4.382, "b": 11.238, "c": 7.523}, "sites": [["Eu", "4c", 0, 0.065, 0.25], ["Ir", "4c", 0, 0.7884, 0.25], ["Sn", "8f", 0, 0.3513, 0.0481]], "relaxed_in": "r²SCAN", "starting_structure": "a calculated one from the Materials Project"}, "ground_state": {"method": "r²SCAN", "program": "dft", "energy_above_hull_meV_per_atom": 0, "magnetic_order": "antiferromagnetic", "kind_of_order_is_decided_in_this_method": false}, "notes_on_the_results": {"notes": ["At Sn the calculation gives a contact hyperfine field of size 8.0 T.", "By Löwdin's projections, Sn's valence shell holds 1.32 s and 2.68 p electrons, of which the p orbital along the axis of Vzz holds 0.81 electrons, and the two across it 0.93 each on average. These counts move charge from anions to cations, so they compare only between sites with like neighbours, and to about 0.03 electron. In our tests an imbalance of under 0.2 electron followed the gradient poorly. In a few test crystals an s electron was worth about +3.6 mm/s of shift, and a p electron −0.4.", "The remaining notes are on the crystal's structure and ground state.", "The magnetic order is undecided, since the lowest states are too close to rank with confidence.", "Spin–orbit coupling takes the ground state's density of states at the Fermi level from 0.54 to 0.75 per eV per atom. So large a change may come from a sharp peak, and is then unreliable."]}, "run_times": {"this_property": ["r²SCAN single point with electric field gradients, 2 runs (16 atoms, spin-polarised): 40 s (240 k-points) and 62 s (480 k-points) on 16 vCPUs (AMD EPYC).", "r²SCAN single point (16 atoms, 270 k-points, spin-polarised): 33 s on 16 vCPUs (AMD EPYC).", "Together these used 36 vCPU-minutes."]}}